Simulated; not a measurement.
{"formula": "Sr2AgAuO4", "space_group": "C2/m", "property": "surface energy and band edges", "of": {"face": "(1 1 0)", "termination": "half a plane of SrAg, with O at 1.45 Å beneath it as cut"}, "method": {"name": "r²SCAN on a slab, with HSE06 for the band edges that are marked so", "program": "dft", "known_error": "In our tests on ten faces, ionisation energies were on average 0.4 eV off in HSE06 and 0.8 in r²SCAN, and up to 1.1 and 1.7 too low (MgO), and seven faces' affinities 0.3 and 0.4 eV off on average, and up to 0.9 and 1.2; the surface energy is untested."}, "notes": ["The cut leaves half of one plane on each side, and a face that ends in a whole plane can have very different values.", "The cut breaks 13.9 Sr–O (2.52 to 2.61 Å) and 4.6 Ag–O (2.09 Å) bonds per nm², besides 4.6 Ag–O (2.72 Å) contacts, for the two new faces together.", "The slab is bare and stoichiometric. A learned potential (PET-OMat) chose its cut and starting positions, from which r²SCAN relaxed it, with its middle held. A reconstruction may have been missed.", "The values leave out spin–orbit coupling.", "The remaining notes are on the crystal's structure and ground state.", "r²SCAN puts Cu's and Ag's filled d levels too high, so such a compound's gap is typically 0.8 to 1.5 eV too narrow, and can close."], "caution": "Some of these results are doubtful; see the notes after them.", "values": {"surface_energy_J_per_m2": 0.84, "ionisation_energy_eV": 2.65, "electron_affinity_eV": 0.95, "ionisation_energy_hse06_eV": 3.04, "electron_affinity_hse06_eV": 0.46, "gap_at_face_eV": 1.71, "tensile_surface_stress_averaged_over_directions_N_per_m": 0.4, "outer_atoms_move_out_from_slab_middle_A": {"Ag": -0.82, "Sr": -0.32}}, "structure": {"cell": {"a": 7.261, "b": 9.529, "c": 3.612, "beta": 91.42}, "sites": [["Ag", "2a", 0, 0, 0], ["Sr", "4f", 0.25, 0.25, 0.5], ["Au", "2b", 0, 0.5, 0], ["O", "4g", 0, 0.2855, 0], ["O", "4i", 0.2509, 0, 0.73]], "relaxed_in": "r²SCAN", "starting_structure": "a calculated one, made by putting other elements into a structure from the Materials Project or the Crystallography Open Database and relaxing it with the learned potential PET-OMat", "slab": {"atoms": 64, "thickness_A": 23.1, "surface_cell": {"a": 6.95, "b": 7.04, "gamma": 117.8}}}, "ground_state": {"method": "r²SCAN", "program": "dft", "energy_above_hull_meV_per_atom": 22, "magnetic_order": "none"}, "notes_on_the_results": {"notes": ["Relaxing forms new Ag–O bonds of 2.07 Å in place of severed ones.", "It moves Ag atoms by up to 2.0 Å, so the values are of a face that has rearranged, and may no longer end as it was cut."]}, "run_times": {"this_property": ["The learned potential PET-OMat, first guess at the structure, which DFT may not use (8 atoms): 6 s on 4 vCPUs (AMD EPYC).", "The learned potential PET-OMat, screening and relaxations of candidate slabs, 3 runs (at most 128 atoms): from 33 s (1 face) to 4.6 min (12 faces) on 16 vCPUs, summing to 6.9 min.", "r²SCAN relaxation in a fixed cell, 9 runs (cell with vacuum): from 16 s (40 atoms, 9 k-points, 6 steps) to 1.7 min (56 atoms, 36 k-points, 6 steps) on 16 vCPUs, summing to 6.8 min.", "r²SCAN single point, 12 runs: from 12 s (40 atoms, 9 k-points, cell with vacuum) to 1.7 min (40 atoms, 64 k-points, cell with vacuum) on 16 vCPUs, summing to 7.1 min.", "r²SCAN single point, 6 runs: from 12 s (8 atoms, 108 k-points) to 30 s (48 atoms, 4 k-points, cell with vacuum) on 4 vCPUs (Intel Xeon), summing to 2.1 min.", "r²SCAN single point with band energies, 4 runs (cell with vacuum): from 34 s (64 atoms, 9 k-points, bands at 20 k-points) to 2.1 min (40 atoms, 32 k-points, bands at 35 k-points) on 16 vCPUs, summing to 5.5 min.", "r²SCAN single point with band energies, 2 runs (8 atoms, bands at 1 k-point): 7 s (54 k-points) and 9 s (96 k-points) on 4 vCPUs (Intel Xeon).", "HSE06 single point with band energies (8 atoms, 96 k-points, bands at 4 k-points): 28 s on 16 vCPUs (AMD EPYC).", "HSE06 single point, 4 runs (cell with vacuum): from 51 s (24 atoms, 15 k-points) to 2.2 min (40 atoms, 9 k-points) on 16 vCPUs (Intel Xeon), summing to 4.9 min.", "Together these used 8.6 vCPU-hours.", "These runs were for 4 cuts of its faces together."]}}